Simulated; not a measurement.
{"formula": "ZnCrN2", "space_group": "Pna2_1", "property": "surface energy and work function", "of": {"face": "(0 0 1)", "terminations": ["ZnCr, with N at 0.54 Å beneath it as cut", "N, with N at 0.18 Å and ZnCr at 0.72 Å beneath it as cut"]}, "method": {"name": "r²SCAN on a slab", "program": "dft", "known_error": "In our r²SCAN tests on four faces of Fe and Ni, work functions were 0.25 to 1.0 eV too low, and Fe's mean surface energy matched measurement; other magnets' are untested."}, "notes": ["The slab was started in the crystal's magnetic order, and no other was tried at the face.", "The surface stress is rough: in our test on one face of a metal, it went from 0.8 to 1.9 N/m with the mesh and the thickness.", "The moments are sizes, for each element's outermost atoms, however deep those lie. Each is within a sphere whose radius is about 0.4 of its atom's shortest bond, so a change in that bond at the face changes the value by that alone.", "The cut breaks 5.7 Cr–N (1.87 Å) and 5.7 Zn–N (2.04 Å) bonds per nm², for the two new faces together.", "The slab's two sides differ, so its energy and stress are their means, and any pair of numbers is in the order of the terminations.", "The slab is bare and stoichiometric. A learned potential (PET-OMat) chose its cut and starting positions, from which r²SCAN relaxed it, with its middle held. A reconstruction may have been missed, and no other thickness was tried.", "The remaining notes are on the crystal's structure and ground state.", "r²SCAN can give a metal moments that are too large, or that the real one lacks, and can choose the wrong order."], "caution": "The crystal's structure or ground state is in some doubt; see the notes after the results.", "structure": {"cell": {"a": 5.511, "b": 6.328, "c": 5.162}, "sites": [["Zn", "4a", 0.0891, 0.122, 0], ["Cr", "4a", 0.076, 0.6268, 0.0025], ["N", "4a", 0.0667, 0.612, 0.641], ["N", "4a", 0.1007, 0.1394, 0.6058]], "relaxed_in": "r²SCAN", "starting_structure": "a calculated one from the Materials Project", "slab": {"atoms": 32, "thickness_A": 10.3, "surface_cell": {"a": 5.51, "b": 6.33, "gamma": 90.0}}}, "values": {"mean_surface_energy_J_per_m2": 1.29, "work_function_eV": [2.91, 5.12], "mean_tensile_surface_stress_averaged_over_directions_N_per_m": -0.3, "outer_atoms_move_out_from_slab_middle_A": [{"Zn": -0.32, "Cr": 0.01}, {"N": -0.25}], "moment_within_spheres_of_topmost_atoms_μB": [{"Cr": 2.3}, {"Cr": 0.85}], "their_moment_within_spheres_in_the_crystal_μB": [{"Cr": 1.7}, {"Cr": 1.7}]}, "ground_state": {"method": "r²SCAN", "program": "dft", "energy_above_hull_meV_per_atom": 57, "magnetic_order": "ferromagnetic"}, "notes_on_the_results": {"notes": ["The remaining notes are on the crystal's structure and ground state.", "The ground state's bands, in r²SCAN, touch or overlap only slightly, and that functional can close a real gap."]}, "run_times": {"this_property": ["The learned potential PET-OMat, first guess at the structure, which DFT may not use (16 atoms): 11 s on 4 vCPUs (Intel Xeon).", "The learned potential PET-OMat, screening and relaxations of candidate slabs, 4 runs: from 62 s (at most 96 atoms, 1 face) to 4.7 min (at most 96 atoms, 12 faces) on 16 vCPUs, summing to 8.9 min.", "r²SCAN relaxation in a fixed cell, 3 runs (32 atoms, spin-polarised, cell with vacuum): from 56 s (42 k-points, 5 steps) to 82 s (42 k-points, 6 steps) on 16 vCPUs, summing to 3.3 min.", "r²SCAN single point, 6 runs (spin-polarised): from 43 s (16 atoms, 1,210 k-points) to 3.6 min (32 atoms, 99 k-points, cell with vacuum) on 16 vCPUs, summing to 13 min.", "r²SCAN single point with band energies (32 atoms, 99 k-points, bands at 29 k-points, spin-polarised, cell with vacuum): 2.8 min on 16 vCPUs (Intel Xeon).", "Together these used 7.5 vCPU-hours.", "These runs were for 3 cuts of its faces together."]}}